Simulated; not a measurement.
{"formula": "Ti3TaN2", "space_group": "Cmcm", "property": "Bader charges", "method": {"name": "r²SCAN, with Bader's analysis of the density", "program": "our DFT code", "known_error": "In our tests on over 100 crystals, our DFT code's and VASP's mean charges of an element differed by 0.01 e in the median, and by about 0.3 e at most, in perchlorates, where our DFT code's match a calculation with all the electrons."}, "notes": ["A Bader charge is not an oxidation state: in a salt it's usually smaller, and in an alloy it also counts how the atoms share the space.", "Our own script averages the atoms' charges, and gives any maximum of the density on a bond between two like atoms of a non-metal or metalloid to those atoms.", "Electrons between the atoms, as in an electride, count as an atom's unless the density has a maximum there.", "The values leave out spin–orbit coupling."], "structure": {"cell": {"a": 6.987, "b": 7.094, "c": 6.086}, "sites": [["Ti", "4c", 0, 0.2078, 0.25], ["Ti", "8e", 0.2976, 0, 0], ["Ta", "4c", 0, 0.795, 0.25], ["N", "4a", 0, 0, 0], ["N", "4c", 0, 0.4983, 0.25]], "relaxed_in": "r²SCAN", "starting_structure": "a calculated one from the Alexandria database"}, "values": {"mean_charges_e": {"Ti": 1.23, "Ta": 0.24, "N": -1.97}, "mean_basin_volumes_Å3": {"Ti": 11.0, "Ta": 20.3, "N": 11.0}}, "ground_state": {"method": "r²SCAN", "program": "our DFT code", "energy_above_hull_meV_per_atom": 64, "magnetic_order": "none"}, "run_times": {"this_property": ["Our DFT code, r²SCAN single point with Bader charges (12 atoms, 576 k-points): 41 s on 4 vCPUs (AMD EPYC)."]}}